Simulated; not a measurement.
{"property": "core-level binding energies and their shifts (XPS)", "surface": "bare monoclinic ZrO₂(-111)", "species": "SiHMe3 (trimethylsilane), adsorbed whole. 1 of its H is bonded to 1 Zr of the surface.", "structure_from": "r²SCAN+rVV10 in our DFT code relaxed it, after a search with a learned potential. It's the lowest structure found in which the adsorbate stays whole, but the search also met a lower product of a reaction. In that functional it lies at -0.87 eV from the clean slab and the free adsorbate.", "series": ["Core levels after adsorption of trimethylsilyl compounds, Me3SiX, on bare monoclinic ZrO₂(-111), changing the group X", "Core levels after adsorption of the methylsilanes on bare monoclinic ZrO₂(-111), changing the number of methyl groups", "Core levels after adsorption of SiHMe3 on bare oxides, changing the oxide", "Core levels after adsorption of SiHMe3 on monoclinic ZrO₂(-111), changing how the surface is ended"], "slab": "The slab was cut from the bulk crystal, with 3 trilayers, of which the lowest is held. Its back is bare and relaxed. Here its cell has 72 O, 36 Zr, Si, 10 H and 3 C in all, on 1.33 nm², which makes 0.75 of the added species per nm².", "definition": "A binding energy is the energy that takes one electron out of that atom's core shell, with the other electrons relaxed and the nuclei held, as in the main line of an X-ray photoelectron spectrum (XPS). It counts from the clean face's vacuum level, with the substrate's own lines held where they are on the clean face, as spectra are aligned in practice. A measured spectrum counts from the sample's Fermi level, and so lies several eV lower, so it's the distances between the lines here, the substrate's included, that compare with one. A shift is this line less the other, so that a positive one is a higher binding energy. Its initial-state part is the change in the depth of the shell's Kohn–Sham level without a hole, and its final-state part is the rest, which is negative where the hole is better screened. Satellites, multiplets and vibrations are left out.", "method": "Plane-wave PAW DFT in VASP 6.6.1, in r²SCAN, HSE06 and PBEsol, all on that one structure, with a cutoff of 450 eV, real-space projectors, Gaussian smearing of 0.05 eV, the Γ point, and the Coulomb kernel cut off across the vacuum. The PAW files are O, Zr_sv, Si_GW, H and C. Each energy is the difference of two self-consistent total energies, with and without the hole (ΔSCF). The hole is spherical and has no spin, and the rest of the core is frozen. The runs have no spin. The electron leaves the slab. Our own classical correction turns the thin slab, with a hole in every cell, into a thick solid with one hole. It treats the hole as a charge in a layered dielectric (after Komsa and Pasquarello, Phys. Rev. Lett. 110, 095505, 2013), whose permittivity is the slab's own answer to a field in r²SCAN. With a hole the bands' fillings are held, with few or no empty bands, so VASP's warnings of too few bands and of their order are expected. The energy is minimised until a step gains under 3 meV, or for at most 16 steps (twice, if those still gain over 30), in PBEsol from the ground state's orbitals, and then in each other functional from the last one's. That aims at the state which grows out of the ground state, though where the hole pulls an empty level down, electrons can drift into it. Charges are Bader's, from critic2, and count the hole's own. They're only a rough guide to a shift, since a hole makes its atom's basin swell, and the border between two atoms of one element moves easily. So a species' gain of Bader electrons overstates what the hole draws from the slab, most of all where its atom is bonded to the surface. A bond here is a distance within about 0.4 Å of the sum of two covalent radii.", "scale": "The calculation gives only differences, so each functional is made to match one measured line of each element, which no shift depends on: Si 2p3/2 at 107.1 eV in SiH4 gas (our estimate from the 107.3 eV that Ozaki et al., 2016 give for Si 2p, which we take for the doublet's centre); C 1s at 290.84 eV in CH4 gas (as given by Wang and Chong, 2025); Zr 3d5/2 at 178.8 eV from the Fermi level in zirconium (as given by the X-Ray Data Booklet), with HSE06 made to match r²SCAN on ZrCl4 gas instead; O 1s at 539.9 eV in H2O gas (as given by Ozaki et al., 2016). ", "known_errors": "Our lab check was on OH, water and small molecules on oxides, half of them on TiO₂. r²SCAN missed 14 measured shifts between two lines of one element in one sample by 0.30 eV on average, or 11% of their mean size (HSE06 by 0.31 eV and PBEsol by 0.29 eV), and by 1.1 at most, and had the right sign in 14 of the 14 of 0.2 eV or more. It missed 4 distances between lines of unlike elements by 0.34 eV on average, or 0.16% (HSE06 by 0.26 eV and PBEsol by 0.53 eV), and by 0.5 at most. That met our own marks. It had no case like this one, with such a species on this sort of substrate, so these values' errors may be larger. A transition metal's own line in a compound is less sure: r²SCAN missed 6 measured shifts of Ti, Cr, Fe and Co between gases by 0.45 eV on average, or 18% (HSE06 by 0.30 eV). The scale of Zr is set in a metallic crystal, and carries over to other materials less well. On such scales r²SCAN's binding energies of gases were off from measurements by -0.1 to +0.1 eV for Sn, -1.2 to -0.3 eV for Ti, -1.1 to -0.3 eV for Cr, +0.3 to +0.4 eV for Fe and +0.2 to +0.9 eV for Co (at most 0.3%), and no other element was tested. A distance between such a line and another element's has that error too, and shifts between like compounds should be surer. On the molecules by which we chose the PAW files, r²SCAN's shifts differed on average from those of all-electron PySCF, whose whole core relaxes, by 0.18 eV for Si (7%; 6 molecules; 0.11 eV in the final-state part alone), 0.05 eV for C (1%; 10 molecules; 0.03 eV in the final-state part alone), 0.05 eV for Zr (2%; 4 molecules; 0.05 eV in the final-state part alone) and 0.03 eV for O (2%; 8 molecules; 0.05 eV in the final-state part alone). In tests on a few insulators and semiconductors, a line moved by 0.03 eV on average and 0.16 at most with the holes twice as far apart, at the same coverage (21 holes, in PBEsol); by 0.03 eV on average and 0.10 at most with a thicker slab (9 holes, in PBEsol); by 0.01 eV on average and 0.08 at most with a finer k-mesh (15 holes, in PBEsol); by 0.03 eV on average and 0.13 at most with a cutoff of 600 eV and exact projectors (9 holes, in r²SCAN). Between our thin slabs of one compound, the distance of the substrate's own lines from each other varies by up to about 0.4 eV (0.7 in SrTiO₃). No shift of a surface species from a free molecule was checked against measurements, and such a one also has the error of the face's vacuum level. The lines are for this coverage, and include the field of the species in the other cells. In three PBEsol tests outside metals, a quarter of the coverage moved a line by 0.14 to 0.37 eV, or 14 to 27% of the species' change to the vacuum level. A line also depends on its structure: bonds 0.02 Å shorter moved one molecule's Hf 4f by 0.22 eV.", "substrate": {"about": "Its own lines are of a hole on one atom near the clean slab's middle, which is only 4 Å under its outermost atoms, moved by their initial-state shifts to the mean of that element's atoms there.", "binding_energy_eV": {"Zr 3d5/2": {"r²SCAN": 186.73, "HSE06": 186.76, "PBEsol": 186.43}, "O 1s": {"r²SCAN": 535.15, "HSE06": 535.18, "PBEsol": 535.34}}, "standard_deviation_of_those_atoms'_levels_in_r²SCAN_eV": {"Zr": 0.09, "O": 0.29}, "electronic_permittivity_in_the_slab's_middle_in_r²SCAN": 4.9, "change_of_the_vacuum_level_from_the_clean_face's_in_r²SCAN_eV": -0.58}, "lines": [{"line": "Si 2p3/2", "atom": "Si1", "which_is": "Si in SiHMe3, bonded to H and 3 C", "atoms_like_it_with_itself": 1, "bond_lengths_ang": {"H": [1.51], "C": [1.86, 1.86, 1.86]}, "height_over_the_clean_face's_outermost_heavy_atom_ang": 2.0, "binding_energy_eV": {"r²SCAN": 105.9, "HSE06": 105.96, "PBEsol": 105.85}, "shifts": [{"from": "free SiHMe3's Si bonded to H and 3 C", "eV": {"r²SCAN": -0.07, "HSE06": -0.03, "PBEsol": -0.14}, "initial-state_part_in_r²SCAN_eV": 1.21, "final-state_part_in_r²SCAN_eV": -1.28}], "in_r²SCAN": {"bader_charge_without_and_with_the_hole_e": [2.75, 1.8], "species'_gain_of_bader_electrons_with_the_hole": 0.13, "correction_for_the_hole's_images_already_included_eV": 2.66}}, {"line": "C 1s", "atom": "C2", "which_is": "C in SiHMe3, bonded to 3 H and Si", "atoms_like_it_with_itself": 3, "bond_lengths_ang": {"H": [1.09, 1.09, 1.09], "Si": [1.86]}, "height_over_the_clean_face's_outermost_heavy_atom_ang": 2.9, "binding_energy_eV": {"r²SCAN": 289.68, "HSE06": 289.73, "PBEsol": 289.7}, "shifts": [{"from": "free SiHMe3's C bonded to 3 H and Si", "eV": {"r²SCAN": -0.24, "HSE06": -0.21, "PBEsol": -0.28}, "initial-state_part_in_r²SCAN_eV": 0.78, "final-state_part_in_r²SCAN_eV": -1.02}], "in_r²SCAN": {"bader_charge_without_and_with_the_hole_e": [-0.75, -1.41], "species'_gain_of_bader_electrons_with_the_hole": 0.09, "range_of_the_like_atoms'_initial-state_shifts_from_this_one_eV": [-0.1, 0.17], "correction_for_the_hole's_images_already_included_eV": 2.83}}, {"line": "Zr 3d5/2", "atom": "Zr3", "which_is": "surface Zr bonded to 6 O and H", "atoms_like_it_with_itself": 1, "bond_lengths_ang": {"O": [2.05, 2.12, 2.12, 2.15, 2.15, 2.2], "H": [2.21]}, "height_over_the_clean_face's_outermost_heavy_atom_ang": -1.4, "binding_energy_eV": {"r²SCAN": 186.72, "HSE06": 186.77, "PBEsol": 186.4}, "shifts": [{"from": "the substrate's own line", "eV": {"r²SCAN": -0.01, "HSE06": 0.0, "PBEsol": -0.02}, "initial-state_part_in_r²SCAN_eV": -0.03, "final-state_part_in_r²SCAN_eV": 0.02}], "in_r²SCAN": {"bader_charge_without_and_with_the_hole_e": [2.61, 2.65], "correction_for_the_hole's_images_already_included_eV": 2.22}}], "agreement_of_the_functionals": {"shifts_whose_sign_they_agree_on": 1, "shifts_whose_sign_they_disagree_on": 0, "other_shifts_within_0.1_eV_of_zero_in_one_or_more": 2, "their_mean_span": "0.07 eV, or 68% of the shifts' mean size"}, "clean_face's_top_atoms'_binding_energies_in_r²SCAN_eV": ["Zr bonded to 6 O, 1.4 Å deep: 186.75", "Zr bonded to 7 O, 1.4 Å deep: 186.50"], "structure": {"about": "In Å, with z along the outward normal. The atoms with lines are numbered, and the rest of the species and the slab's nearest atoms follow.", "cell_ang": [[11.97, 0.0, 0.0], [-4.981, 11.115, 0.0], [0.0, 0.0, 23.0]], "atoms": ["Si1 0.00 0.00 0.00", "C2 1.03 1.20 0.99", "Zr3 0.44 -0.86 -3.36", "H 0.59 0.12 -1.39", "H 2.08 0.91 0.99", "H 0.69 1.23 2.03", "H 0.94 2.20 0.56", "C 0.19 -1.78 0.50", "H 1.25 -2.05 0.54", "H -0.31 -2.45 -0.20", "H -0.23 -1.95 1.49", "C -1.77 0.56 -0.12", "H -2.42 -0.22 -0.53", "H -2.18 0.81 0.86", "H -1.83 1.48 -0.72", "O -1.48 -1.36 -2.82", "O 1.66 0.71 -4.08", "O 0.85 -2.87 -3.89", "O 0.04 -0.96 -5.47", "O 2.38 -1.31 -2.54", "O -0.77 0.98 -3.36", "O -1.27 -3.96 -1.95", "O -3.35 2.45 -2.50", "O -0.62 3.37 -1.96", "O -3.94 -1.20 -2.41", "Zr -2.75 0.38 -3.12", "O 2.37 2.53 -2.40", "Zr 0.50 2.61 -3.41", "Zr 3.54 0.62 -2.86", "Zr 1.19 -2.81 -6.00", "Zr 1.35 0.66 -6.24", "O 2.49 -1.22 -6.14", "Zr 2.92 -3.33 -3.11", "Zr -2.11 4.34 -2.87"]}, "run_times": ["the ground state of a slab in VASP, in PBEsol and then r²SCAN and then HSE06, with its answer to a field (122 atoms): 4,019 s on 16 vCPUs (Intel Xeon).", "a core hole of a slab in VASP, in PBEsol and then r²SCAN and then HSE06, 3 runs (122 atoms): 1,835 to 2,410 s each on 16 vCPUs (AMD EPYC)."]}